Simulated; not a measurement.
{"formula": "MgScVO4", "space_group": "C2/m", "property": "magnetic ground state among collinear orders", "method": {"name": "r²SCAN+U (U = 1 eV on V)", "program": "dft", "known_error": "On oxides and halides with a U in our tests, it told rightly whether a magnet has a net moment or is an antiferromagnet in 158 of 184, missed measured ordered moments by 0.3 μB on average, and gave an order to 10 of 11 that really have none. Its competing phases and elements may have used any of our builds. Put on one zero, their energies agreed within 0.13 meV per atom in nine of ten, but about one magnetic run in fifty ended in another state."}, "notes": ["The moments are spins alone, and a site's is that within a sphere whose radius is about 0.4 of its atom's shortest bond.", "In our tests on oxides, the gap in r²SCAN with a U missed measured ones by 0.5 eV on average, and was about as often too wide as too narrow.", "With a U, an order of the d orbitals can distort a crystal far more than it really does."], "caution": "Some of these results are doubtful; see the notes after them.", "structure": {"cell": {"a": 10.541, "b": 5.994, "c": 6.14, "beta": 125.31}, "sites": [["Mg", "4i", 0.3772, 0, 0.6262], ["Sc", "2a", 0, 0, 0], ["Sc", "2c", 0, 0, 0.5], ["V", "4e", 0.25, 0.25, 0], ["O", "4i", 0.2448, 0, 0.2243], ["O", "4i", 0.2454, 0, 0.7703], ["O", "8j", 0.0131, 0.2353, 0.7622]], "relaxed_in": "r²SCAN+U (U = 1 eV on V)", "starting_structure": "a calculated one from the Alexandria database"}, "values": {"magnetic_order": "antiferromagnetic", "kind_of_order_is_decided_in_this_method": true, "net_moment_μB_per_formula_unit": 0.0, "site_moments_μB": {"V": [1.55, -1.55]}, "list_of_orders": [{"order": "the ground state's order (spins opposed in none of the V–V pairs at 3.00 Å, all at 5.27 Å and all at 5.30 Å)", "energy_meV_per_magnetic_atom": -2.6}, {"order": "spins opposed in none of the V–V pairs at 3.00 Å, all at 5.27 Å and none at 5.30 Å", "energy_meV_per_magnetic_atom": -1.9}, {"order": "spins opposed in none of the V–V pairs at 3.00 Å, none at 5.27 Å and all at 5.30 Å", "energy_meV_per_magnetic_atom": -0.7}, {"order": "parallel spins", "energy_meV_per_magnetic_atom": 0}, {"order": "spins opposed in all of the V–V pairs at 3.00 Å, none at 5.27 Å and all at 5.30 Å", "energy_meV_per_magnetic_atom": 10.5}]}, "ground_state": {"method": "r²SCAN+U", "program": "dft", "energy_above_hull_meV_per_atom": 34}, "notes_on_the_results": {"notes": ["By their coarse meshes of k-points, the list's energies can be several meV off.", "The crystal's structure is within 0.1 Å of space group Imma.", "The crystal's relaxation began in space group Imma with 14 atoms in the primitive cell, and didn't keep that symmetry.", "Spins are parallel out to 3.00 Å, and opposed in all of the V–V pairs at 5.27 Å and in all at 5.30 Å. The spins form alternating (100) layers, 4.3 Å apart.", "This is the lowest state found from ten collinear starts. The list's distances and energies, per V, are from rougher runs with fewer k-points, on the structure relaxed from parallel spins. With the two compared states relaxed and with the full k-points, this state lies 2.6 meV per V below parallel spins. The list leaves out further states, from +4.8 up.", "The electrons with a U may settle in several states, and this is the lowest that a search found in this cell. The orbitals with a U have less symmetry than the starting structure, and the atoms were free to follow. A run that starts from free atoms' orbitals, with high parallel spins, ends instead in another insulating state. That lies 4 meV per atom above the lowest state that a search of the orbitals finds, with both on a starting guess that a learned potential had relaxed and DFT hadn't."]}}